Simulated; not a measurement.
{"formula": "Hf2NiAu3", "space_group": "P4mm", "property": "electric field gradients and quadrupole couplings", "method": {"name": "r²SCAN", "program": "our DFT code", "known_error": "These runs use's own PAW data, which differ from the ground state's."}, "notes": ["The gradients are for atoms at rest. Vzz is the tensor's principal value of largest size. A coupling is the size of eQVzz/h, for the isotope's tabulated quadrupole moment Q (Stone, IAEA, INDC(NDS)-0833, 2021). A site's number counts its element's sites in the structure's order.", "Spin–orbit coupling is left out, which can move the gradients at and beside Hf and Au. In our tests it moved some heavy elements' by next to nothing, and Bi's in Bi₂Se₃ by over half."], "caution": "Some of these results are doubtful; see the notes after them.", "values": {"sites": {"Hf1": {"Vzz_1e21_V_per_m2": -5.29, "asymmetry": 0.0, "isotope": "177Hf", "quadrupole_coupling_size_MHz": 431, "highest_NQR_line_MHz": 92.3}, "Hf2": {"Vzz_1e21_V_per_m2": -3.71, "asymmetry": 0.0, "isotope": "177Hf", "quadrupole_coupling_size_MHz": 303, "highest_NQR_line_MHz": 64.8}, "Ni": {"Vzz_1e21_V_per_m2": -1.09, "asymmetry": 0.0, "isotope": "61Ni", "quadrupole_coupling_size_MHz": 4.27, "highest_NQR_line_MHz": 2.13}, "Au1": {"Vzz_1e21_V_per_m2": -20.2, "asymmetry": 0.0, "Vzz_axis": "along c (along its bonds to Hf and Ni)", "isotope": "197Au", "quadrupole_coupling_size_MHz": 267, "highest_NQR_line_MHz": 134}, "Au2": {"Vzz_1e21_V_per_m2": -1.05, "asymmetry": 0.0, "Vzz_axis": "along c (along its bonds to Au and Hf)", "isotope": "197Au", "quadrupole_coupling_size_MHz": 13.9, "highest_NQR_line_MHz": 6.94}, "Au3": {"Vzz_1e21_V_per_m2": -8.69, "asymmetry": 0.0, "Vzz_axis": "along c (along its bonds to Au and Hf)", "isotope": "197Au", "quadrupole_coupling_size_MHz": 115, "highest_NQR_line_MHz": 57.5}}}, "structure": {"cell": {"a": 3.473, "c": 8.591}, "sites": [["Hf", "1a", 0, 0, 0], ["Hf", "1b", 0.5, 0.5, 0.4794], ["Ni", "1a", 0, 0, 0.3263], ["Au", "1a", 0, 0, 0.649], ["Au", "1b", 0.5, 0.5, 0.1672], ["Au", "1b", 0.5, 0.5, 0.8272]], "relaxed_in": "r²SCAN", "starting_structure": "a calculated one from the Open Quantum Materials Database"}, "ground_state": {"method": "r²SCAN", "program": "our DFT code", "energy_above_hull_meV_per_atom": 0, "magnetic_order": "none"}, "notes_on_the_results": {"notes": ["By Löwdin's projections in our DFT code, Au1's d orbitals hold 9.55 electrons, and dxy + dx²−y² − (dxz + dyz)/2 − dz² is +0.03, with z along the axis of Vzz; Au2's d orbitals hold 9.49 electrons, and dxy + dx²−y² − (dxz + dyz)/2 − dz² is +0.06, with z along the axis of Vzz; Au3's d orbitals hold 9.54 electrons, and dxy + dx²−y² − (dxz + dyz)/2 − dz² is +0.03, with z along the axis of Vzz. These counts move charge from anions to cations, so they compare only between sites with like neighbours, and to about 0.03 electron. A positive imbalance makes Vzz more positive, but uneven p orbitals, which aren't counted, often outweigh it.", "The gradient at Au1, Au2 and Au3 is less sure than the known error says. Those of linear gold(I) were 11 to 38% too small, and those of square-planar gold(III) up to 1.9 mm/s off, most of all where the measured one is near zero.", "The gradient at Ni is less sure than the known error says. In our repeats of gradients over 0.3 × 10²¹ V/m² that passed our other checks, our DFT code's and VASP's sizes differed by over a quarter at 17 of 48 sites of Ni, against 4% of the sites of most other elements.", "At Hf1, Hf2 and Ni, a coarser mesh of k-points may change the gradient by up to a quarter, or by 0.04 × 10²¹ V/m² where it is small."]}, "run_times": {"this_property": ["Our DFT code, r²SCAN single point with electric field gradients (6 atoms, 3,888 k-points): 90 s on 4 vCPUs (Intel Xeon).", "Our DFT code, r²SCAN single point with electric field gradients on a coarser k-mesh as a check (6 atoms, 1,690 k-points): 31 s on 4 vCPUs (Intel Xeon).", "Our DFT code, r²SCAN single point (6 atoms, 784 k-points): 36 s on 4 vCPUs (AMD EPYC).", "Together these used 10 vCPU-minutes."]}}